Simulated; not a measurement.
{"subject": "A step of wet etching: the Ge–Ge bond of GeH(GeH₃)(OH)–GeH₃, attacked in water by F⁻, with 3 further water molecules", "context": "The cluster is a free molecule that stands for one site of germanium, with no lattice to hold it. The etchant is met in ammonium fluoride and buffered HF. Clusters and etchants are crossed systematically, so this needn't be a workable etch, and one step's rate isn't a film's etch rate.", "cluster_smiles": "[OH][GeH:1]([GeH3])[GeH3:2]", "etchant_smiles": "[F-:3]", "numbered_atoms": "1 is the centre, 2 leaves it, and 3 or an atom like it attacks. Protons on N, O, S and halogens are free to move, so the names are of the starting forms.", "total_charge": -1, "method": {"search": "A learned potential (OrbMol-v2), with a correction for the solvent that we fitted to DFT, searched at random for the complexes, intermediates and saddles, with protons passing directly or by way of the other molecules. It kept only paths on which the named etchant breaks the named bond, though a water may bind the centre too, and which leave the cluster's other bonds whole. So an attack by another of the molecules, on another bond or on a capping group may be faster. Most of that search ran on a quicker network that we taught to copy the potential, which then refined the lowest. All structures are closed shells, so no path by way of radicals, or of the solid's own electrons and holes, was searched.", "structures_and_vibrations": "B3LYP-D4 in PySCF, in a C-PCM continuum of water with SMD's radii (but at least 2 Å for metals), then converged the lowest candidates, followed each saddle downhill to both its ends by relaxations in short steps, and gave the vibrations, by differences of its forces. Its basis is def2-SVP on H to F, and def2-TZVP on heavier atoms without the main groups' f functions, with diffuse functions on N, chalcogens and halogens. Every structure, vibration and energy here is from DFT or beyond. ", "energies": "Final energies are single points by PySCF, in the def2-TZVPD basis with density fitting, in SMD's continuum of water at 25 °C, with SMD18's radii for Br and I and at least 2 Å for each metal. Elements past Kr have def2's scalar-relativistic core potentials, and there is no other relativity, no spin–orbit coupling and no counterpoise correction. The second continuum is C-PCM, with 1.2 times the van der Waals radii (1.32 Å for H, and at least 2.4 Å for metals) and no surface tensions. The values in a vacuum are on the same structures. There most ions with two or more negative charges don't bind their last electrons, which only the basis holds in. CCSD(T) is a composite estimate of its basis limit in a vacuum, with ωB97M-V's solvation energy added: Hartree–Fock in quadruple zeta, MP2's correlation extrapolated from triple and quadruple zeta (both by PySCF), and Psi4's DLPNO-CCSD(T) less its local MP2 in triple zeta, with its normal cut-offs, but for a tight one on pairs and looser ones on triples. The bases are jun-cc-pV(n+d)Z for H, B to F and Al to Cl, cc-pwCVnZ for the d block, and aug-cc-pwCVnZ less its highest diffuse shell for the heavier p block, with core potentials from Cu on. The d block's outer cores and the heavier p block's d shells are correlated, and other cores are frozen. On 14 small reactions of ours, the local approximation was 0.014 eV (0.6% of their mean size) from canonical CCSD(T) on average, and at most 0.04 eV (3%), and bound every complex a little too weakly.", "charges_and_bond_orders": "Charges, Wiberg's bond orders (both in intrinsic atomic orbitals) and frontier levels are ωB97M-V's in SMD. Atoms are numbered by their lines in that point's own structure, and angles are in degrees.", "free_energies": "A free energy adds to each method's energy the zero-point and thermal terms of a rigid rotor and harmonic oscillator, with Grimme's free-rotor entropy for soft modes, at 1 mol/L. Each state is the lowest arrangement that was found for it, with no symmetry number or entropy of conformers, so values are for one bond. Changes of conformer and of hydrogen bonds, the moves of protons away from an intermediate's centre or within the reactants' and products' complexes, and a metal's uptake of water are all taken to be fast.", "barriers_and_rates": "The barrier is the largest rise in free energy along the path, from the separate reactants, their complex, or any intermediate that is reached before that rise's top. B3LYP-D4, with estimated thermal terms, judges which minima off the path are so reached. But where such a minimum seemed deep enough to raise the barrier, and its way in lay within about 30 kJ/mol of that top, ωB97M-V at 25 °C settles it for all methods. Every method's barrier is along the path that is lowest by ωB97M-V, which needn't be its own lowest. Rates are Eyring's, with no tunnelling or recrossing. The continuum is that of pure water at 25 °C at every temperature, which is a rough stand-in for a hot or concentrated bath, and its own entropy is counted in the energy. Bringing molecules together costs a gas's entropy here, so a barrier from the separate reactants probably grows too fast with temperature, by roughly 15 kJ/mol in 100 K, and these rates give no reliable activation energy."}, "known_errors": "These calculations missed their check against measurements, in every method. On 31 measured rates of molecules in water, ωB97M-V's barriers are 13 kJ/mol (17%) off on average, which is over a hundredfold in rate. It orders 49 of 53 clearly different pairs of molecules' rates rightly, but its differences are about as far off as the measured ones are large. Against 19 etch rates of Si, Ge and their compounds, each taken as one site's barrier, it's 27 kJ/mol (30%) off, and orders only 16 of 21 clear pairs rightly, so it doesn't predict selectivities. Its 22 activation energies are 30 kJ/mol (51%) too low on average. No molecule tested an oxidation, fluoride's attack on Si, or any bond of Si or Ge but Si–O, and nothing tested HfO₂, ZrO₂, a low-k film or any III–V compound but AlN. For bonds of Ge, ωB97M-V rightly makes SiGe slower than Si in TMAH, but with a barrier 40 kJ/mol (46%) too high. That of Ge in H₂O₂ is 57 (83%) too high, which wrongly makes it slower than Si there, though it really etches far faster. In our own tests, three new searches in place of the one, with an earlier and less thorough way of following them up, moved 102 barriers by 4 kJ/mol (6%) on average, 13 of them by over 10, and by at most 26. Converging and vibrating the structures again in a triple-zeta basis on every atom moved 21 smaller cases' barriers by 1.2 kJ/mol (1.4%) on average, and by at most 4. The forces leave out the grid's response. Adding it, on a finer grid, moved 34 structures' free energies by 0.3 kJ/mol on average (0.4% of a typical barrier), and by at most 3.", "separate_reactants": {"about": "The zero of every level is the cluster alone at 1 mol/L, and the etchant together with its waters at 1 mol/L, each in the continuum.", "cluster": {"centre": "Ge2", "centre's_charge": 0.59, "centre's_neighbours": [{"atoms": "Ge2–Ge4", "group": "GeH₃, which leaves", "length_ang": 2.443, "bond_order": 0.96, "charge": 0.25}, {"atoms": "Ge2–O1", "group": "OH", "length_ang": 1.845, "bond_order": 0.73, "charge": -0.89, "hydrogen_bonds_accepted": 0, "angle_from_the_leaving_atom": 108}, {"atoms": "Ge2–Ge3", "group": "GeH₃", "length_ang": 2.444, "bond_order": 0.96, "charge": 0.25, "angle_from_the_leaving_atom": 114}, {"atoms": "Ge2–H6", "group": "H", "length_ang": 1.544, "bond_order": 0.95, "charge": -0.09, "angle_from_the_leaving_atom": 112}], "highest_filled_eV": -9.004, "lowest_empty_eV": 1.026}, "etchant_with_its_waters": {"molecules": "F⁻ + 3 H₂O", "highest_filled_eV": -11.043, "imaginary_modes_counted_as_real_per_cm": ["44i"]}}, "mechanism": "direct: no adduct of the new group was found to lie on the path", "lowest_path_found": [{"point": "the reactants' complex", "molecules": "Ge₃H₈O + F⁻ + 3 H₂O", "free_energy_at_25_C_kJ_per_mol": {"ωB97M-V": 28.9, "PBE0-D3(BJ)": 26.0, "r²SCAN-D4": 23.5, "LC-ωPBE-D3(BJ)": 31.2, "ωB97M-V in C-PCM": 30.8}, "energy_without_thermal_terms_by_ωB97M-V_kJ_per_mol": -42.9, "centre": "Ge2", "centre's_charge": 0.57, "centre's_neighbours": [{"atoms": "Ge2–Ge4", "group": "GeH₃, which leaves", "length_ang": 2.445, "bond_order": 0.95, "charge": 0.24}, {"atoms": "Ge2–O1", "group": "OH", "length_ang": 1.831, "bond_order": 0.75, "charge": -0.88, "hydrogen_bonds_accepted": 1, "angle_from_the_leaving_atom": 110}, {"atoms": "Ge2–Ge3", "group": "GeH₃", "length_ang": 2.445, "bond_order": 0.96, "charge": 0.26, "angle_from_the_leaving_atom": 114}, {"atoms": "Ge2–H10", "group": "H", "length_ang": 1.546, "bond_order": 0.94, "charge": -0.09, "angle_from_the_leaving_atom": 111}]}, {"point": "saddle 1", "what": "Between the two ends of its descents, Ge2–F5 forms and Ge2–Ge4 breaks.", "unstable_mode_per_cm": "78i", "that_mode_mostly_changes": ["Ge2–Ge4"], "free_energy_at_25_C_kJ_per_mol": {"ωB97M-V": 115.5, "PBE0-D3(BJ)": 119.4, "r²SCAN-D4": 112.9, "LC-ωPBE-D3(BJ)": 137.5, "ωB97M-V in C-PCM": 103.0}, "energy_without_thermal_terms_by_ωB97M-V_kJ_per_mol": 47.6, "centre": "Ge2", "centre's_charge": 1.02, "centre's_neighbours": [{"atoms": "Ge2–Ge4", "group": "GeH₃, which leaves", "length_ang": 3.291, "bond_order": 0.2, "charge": -0.38}, {"atoms": "Ge2–O1", "group": "OH", "length_ang": 1.815, "bond_order": 0.76, "charge": -0.86, "hydrogen_bonds_accepted": 1, "angle_from_the_leaving_atom": 96}, {"atoms": "Ge2–Ge3", "group": "GeH₃", "length_ang": 2.431, "bond_order": 0.94, "charge": 0.26, "angle_from_the_leaving_atom": 81}, {"atoms": "Ge2–F5", "group": "F", "length_ang": 1.856, "bond_order": 0.51, "charge": -0.64, "hydrogen_bonds_accepted": 0, "angle_from_the_leaving_atom": 164}, {"atoms": "Ge2–H10", "group": "H", "length_ang": 1.532, "bond_order": 0.91, "charge": -0.08, "angle_from_the_leaving_atom": 69}]}, {"point": "intermediate 1", "what": "an intermediate with the bond broken and a new group on the centre", "molecules": "Ge₂H₅OF + GeH₃⁻ + 3 H₂O", "free_energy_at_25_C_kJ_per_mol": {"ωB97M-V": 105.2, "PBE0-D3(BJ)": 110.9, "r²SCAN-D4": 104.3, "LC-ωPBE-D3(BJ)": 128.9, "ωB97M-V in C-PCM": 99.6}, "energy_without_thermal_terms_by_ωB97M-V_kJ_per_mol": 42.7, "centre": "Ge2", "centre's_charge": 1.07, "centre's_neighbours": [{"atoms": "Ge2–Ge4", "group": "GeH₃, which leaves", "length_ang": 4.186, "bond_order": 0, "charge": -0.38}, {"atoms": "Ge2–O1", "group": "OH", "length_ang": 1.799, "bond_order": 0.8, "charge": -0.84, "hydrogen_bonds_accepted": 1, "angle_from_the_leaving_atom": 50}, {"atoms": "Ge2–Ge3", "group": "GeH₃", "length_ang": 2.438, "bond_order": 0.94, "charge": 0.28, "angle_from_the_leaving_atom": 69}, {"atoms": "Ge2–F5", "group": "F", "length_ang": 1.829, "bond_order": 0.55, "charge": -0.59, "hydrogen_bonds_accepted": 1, "angle_from_the_leaving_atom": 95}, {"atoms": "Ge2–H10", "group": "H", "length_ang": 1.534, "bond_order": 0.92, "charge": -0.08, "angle_from_the_leaving_atom": 153}]}, {"point": "saddle 2", "what": "Between the two ends of its descents, H9 moves from O1 to Ge4.", "unstable_mode_per_cm": "1398i", "that_mode_mostly_changes": ["O1–H9", "Ge4–H9"], "free_energy_at_25_C_kJ_per_mol": {"ωB97M-V": 126.4, "PBE0-D3(BJ)": 124.6, "r²SCAN-D4": 109.9, "LC-ωPBE-D3(BJ)": 138.9, "ωB97M-V in C-PCM": 115.1}, "energy_without_thermal_terms_by_ωB97M-V_kJ_per_mol": 84.5, "centre": "Ge2", "centre's_charge": 1.07, "centre's_neighbours": [{"atoms": "Ge2–Ge4", "group": "GeH₄, which leaves", "length_ang": 4.113, "bond_order": 0, "charge": -0.08}, {"atoms": "Ge2–O1", "group": "O", "length_ang": 1.767, "bond_order": 0.89, "charge": -0.89, "hydrogen_bonds_accepted": 3, "angle_from_the_leaving_atom": 44}, {"atoms": "Ge2–Ge3", "group": "GeH₃", "length_ang": 2.44, "bond_order": 0.94, "charge": 0.25, "angle_from_the_leaving_atom": 72}, {"atoms": "Ge2–F5", "group": "F", "length_ang": 1.838, "bond_order": 0.54, "charge": -0.6, "hydrogen_bonds_accepted": 1, "angle_from_the_leaving_atom": 101}, {"atoms": "Ge2–H10", "group": "H", "length_ang": 1.541, "bond_order": 0.91, "charge": -0.1, "angle_from_the_leaving_atom": 150}], "other_changing_bonds": [{"atoms": "O1–H9", "length_ang": 1.294, "bond_order": 0.34}, {"atoms": "Ge4–H9", "length_ang": 1.802, "bond_order": 0.59}], "other_imaginary_modes_counted_as_real_per_cm": ["3i"]}, {"point": "the products' complex", "molecules": "Ge₂H₆O₂F⁻ + GeH₄ + 2 H₂O", "free_energy_at_25_C_kJ_per_mol": {"ωB97M-V": 44.3, "PBE0-D3(BJ)": 62.4, "r²SCAN-D4": 45.8, "LC-ωPBE-D3(BJ)": 54.1, "ωB97M-V in C-PCM": 31.7}, "energy_without_thermal_terms_by_ωB97M-V_kJ_per_mol": -16.5, "centre": "Ge2", "centre's_charge": 1.08, "centre's_neighbours": [{"atoms": "Ge2–Ge4", "group": "GeH₄, which leaves", "length_ang": 4.401, "bond_order": 0, "charge": 0.39}, {"atoms": "Ge2–O1", "group": "OH", "length_ang": 1.847, "bond_order": 0.67, "charge": -0.85, "hydrogen_bonds_accepted": 1}, {"atoms": "Ge2–Ge3", "group": "GeH₃", "length_ang": 2.437, "bond_order": 0.92, "charge": 0.22}, {"atoms": "Ge2–F5", "group": "F", "length_ang": 2.019, "bond_order": 0.35, "charge": -0.73, "hydrogen_bonds_accepted": 0}, {"atoms": "Ge2–O6", "group": "OH", "length_ang": 1.935, "bond_order": 0.55, "charge": -0.89, "hydrogen_bonds_accepted": 1}, {"atoms": "Ge2–H10", "group": "H", "length_ang": 1.541, "bond_order": 0.89, "charge": -0.14}]}], "barrier": {"at_25_C_kJ_per_mol": {"ωB97M-V": 126.4, "PBE0-D3(BJ)": 124.6, "r²SCAN-D4": 112.9, "LC-ωPBE-D3(BJ)": 138.9, "ωB97M-V in C-PCM": 115.1}, "range_over_the_methods_kJ_per_mol": 26.0, "that_range_as_percent_of_ωB97M-V's_barrier": 21, "by_ωB97M-V_it_runs": "from the separate reactants to saddle 2", "its_parts_by_ωB97M-V_kJ_per_mol": {"energy_in_a_vacuum": 0.8, "the_continuum": 83.7, "zero_point_energy": -9.8, "thermal_enthalpy": 0.4, "minus_T_times_entropy": 51.2}, "the_same_rise_by_the_structures'_B3LYP-D4_kJ_per_mol": 129.9}, "rates": [{"celsius": 25, "barrier_by_ωB97M-V_kJ_per_mol": 126.4, "log10_of_the_rate_per_second_with_1_mol_per_L_of_etchant": {"ωB97M-V": -9.3, "PBE0-D3(BJ)": -9.0, "r²SCAN-D4": -7.0, "LC-ωPBE-D3(BJ)": -11.5, "ωB97M-V in C-PCM": -7.4}, "log10_of_the_dilute_rate_constant_from_the_separate_reactants_by_ωB97M-V_L_per_mol_s": -9.3}, {"celsius": 80, "barrier_by_ωB97M-V_kJ_per_mol": 136.1, "log10_of_the_rate_per_second_with_1_mol_per_L_of_etchant": {"ωB97M-V": -7.3, "PBE0-D3(BJ)": -7.0, "r²SCAN-D4": -5.5, "LC-ωPBE-D3(BJ)": -9.1, "ωB97M-V in C-PCM": -5.6}}], "another_path": {"mechanism": "associative: the centre takes a new group, and the bond breaks afterwards", "points": ["the reactants' complex", {"point": "held point 1", "what": "No lower saddle was found for this part, in which Ge2–F5 forms. In its place this is the structure relaxed with Ge2–F5 held apart, from which DFT falls to the bonded side when it's let go.", "force_left_on_that_bond_eV_per_ang": 0.09, "free_energy_at_25_C_kJ_per_mol": {"ωB97M-V": 63.7, "PBE0-D3(BJ)": 65.0, "r²SCAN-D4": 62.6, "LC-ωPBE-D3(BJ)": 65.8, "ωB97M-V in C-PCM": 58.0}, "energy_without_thermal_terms_by_ωB97M-V_kJ_per_mol": -2.5, "centre": "Ge2", "centre's_charge": 0.56, "centre's_neighbours": [{"atoms": "Ge2–Ge4", "group": "GeH₃, which leaves", "length_ang": 2.442, "bond_order": 0.96, "charge": 0.26}, {"atoms": "Ge2–O1", "group": "OH", "length_ang": 1.858, "bond_order": 0.7, "charge": -0.85, "hydrogen_bonds_accepted": 1, "angle_from_the_leaving_atom": 107}, {"atoms": "Ge2–Ge3", "group": "GeH₃", "length_ang": 2.442, "bond_order": 0.96, "charge": 0.26, "angle_from_the_leaving_atom": 113}, {"atoms": "Ge2–F5", "group": "F", "length_ang": 3.367, "bond_order": 0, "charge": -0.82, "hydrogen_bonds_accepted": 1, "angle_from_the_leaving_atom": 69}, {"atoms": "Ge2–H10", "group": "H", "length_ang": 1.537, "bond_order": 0.95, "charge": -0.08, "angle_from_the_leaving_atom": 115}]}, {"point": "intermediate 2", "what": "an adduct", "molecules": "Ge₃H₈OF⁻ + 3 H₂O", "free_energy_at_25_C_kJ_per_mol": {"ωB97M-V": 46.5, "PBE0-D3(BJ)": 53.1, "r²SCAN-D4": 45.3, "LC-ωPBE-D3(BJ)": 53.5, "ωB97M-V in C-PCM": 35.3}, "energy_without_thermal_terms_by_ωB97M-V_kJ_per_mol": -22.5, "centre": "Ge2", "centre's_charge": 0.58, "centre's_neighbours": [{"atoms": "Ge2–Ge4", "group": "GeH₃, which leaves", "length_ang": 2.434, "bond_order": 0.96, "charge": 0.25}, {"atoms": "Ge2–O1", "group": "OH", "length_ang": 1.926, "bond_order": 0.58, "charge": -0.9, "hydrogen_bonds_accepted": 1, "angle_from_the_leaving_atom": 101}, {"atoms": "Ge2–Ge3", "group": "GeH₃", "length_ang": 2.432, "bond_order": 0.96, "charge": 0.26, "angle_from_the_leaving_atom": 116}, {"atoms": "Ge2–F5", "group": "F", "length_ang": 2.325, "bond_order": 0.18, "charge": -0.73, "hydrogen_bonds_accepted": 1, "angle_from_the_leaving_atom": 81}, {"atoms": "Ge2–H10", "group": "H", "length_ang": 1.536, "bond_order": 0.94, "charge": -0.09, "angle_from_the_leaving_atom": 120}]}, {"point": "held point 2", "what": "No lower saddle was found for this part, in which Ge2–Ge4 breaks. In its place this is the structure relaxed with Ge2–Ge4 held apart, from which DFT falls to the bonded side when it's let go.", "force_left_on_that_bond_eV_per_ang": 0.11, "free_energy_at_25_C_kJ_per_mol": {"ωB97M-V": 112.6, "PBE0-D3(BJ)": 120.2, "r²SCAN-D4": 112.7, "LC-ωPBE-D3(BJ)": 139.5, "ωB97M-V in C-PCM": 104.8}, "energy_without_thermal_terms_by_ωB97M-V_kJ_per_mol": 43.5, "centre": "Ge2", "centre's_charge": 1.08, "centre's_neighbours": [{"atoms": "Ge2–Ge4", "group": "GeH₃, which leaves", "length_ang": 3.996, "bond_order": 0.05, "charge": -0.41}, {"atoms": "Ge2–O1", "group": "OH", "length_ang": 1.801, "bond_order": 0.78, "charge": -0.85, "hydrogen_bonds_accepted": 1, "angle_from_the_leaving_atom": 76}, {"atoms": "Ge2–Ge3", "group": "GeH₃", "length_ang": 2.441, "bond_order": 0.94, "charge": 0.27, "angle_from_the_leaving_atom": 74}, {"atoms": "Ge2–F5", "group": "F", "length_ang": 1.818, "bond_order": 0.57, "charge": -0.62, "hydrogen_bonds_accepted": 0, "angle_from_the_leaving_atom": 175}, {"atoms": "Ge2–H10", "group": "H", "length_ang": 1.536, "bond_order": 0.91, "charge": -0.1, "angle_from_the_leaving_atom": 82}]}, "intermediate 1", "saddle 2", "the products' complex"], "barrier_at_25_C_kJ_per_mol": {"ωB97M-V": 126.4, "PBE0-D3(BJ)": 124.6, "r²SCAN-D4": 112.7, "LC-ωPBE-D3(BJ)": 139.5, "ωB97M-V in C-PCM": 115.1}}, "net_reaction": {"about": "That bond's reaction with the neutral reagent, between separate molecules in the continuum with no explicit water, each at 1 mol/L but for water, which is pure. Against eight measured equilibria, ωB97M-V's net reactions are 28 kJ/mol (109%) too favourable for the four in which HF replaces a borate's OH, and 6 (47%) off on average for the rest. Against the NBS tables (Wagman et al., J. Phys. Chem. Ref. Data 11, Suppl. 2, 1982), ωB97M-V in SMD hydrates a lone HF 14 kJ/mol (43%) too weakly, and a water 4 kJ/mol (16%) too strongly, which by itself makes the side with HF too high.", "smiles": "F + [OH][GeH]([GeH3])[GeH3] >> [GeH4] + [OH][GeH]([F])[GeH3]", "free_energy_at_25_C_kJ_per_mol": {"ωB97M-V": -50.6, "PBE0-D3(BJ)": -35.5, "r²SCAN-D4": -49.3, "LC-ωPBE-D3(BJ)": -45.6, "CCSD(T)": -39.9, "ωB97M-V in C-PCM": -47.0}, "energy_without_thermal_terms_by_ωB97M-V_kJ_per_mol": -41.5}, "other_saddles_or_held_points": {"about": "These are the structures' own B3LYP-D4 energies, with no thermal terms, above the reactants' complex. None is on the paths above.", "list": [{"between": ["the reactants' complex", "an adduct"], "is_a_saddle": true, "energy_kJ_per_mol": 85.4, "changing_bonds_ang": ["Ge–O 2.20", "F–H 1.05", "O–H 1.35", "O–H 1.33", "O–H 1.11"]}, {"between": ["intermediate 1", "an intermediate with the bond broken and a new group on the centre"], "is_a_saddle": false, "energy_kJ_per_mol": 113.6, "changing_bonds_ang": ["Ge–O 3.46"]}, {"between": ["the products' complex", "an intermediate with the bond broken and a new group on the centre"], "is_a_saddle": true, "energy_kJ_per_mol": 142.3, "changing_bonds_ang": ["Ge–H 1.82", "O–H 1.29"]}, {"between": ["an adduct", "a side reaction's product"], "is_a_saddle": true, "energy_kJ_per_mol": 154.9, "changing_bonds_ang": ["Ge–Ge 3.02"]}]}, "starts_in_the_search": 9079, "series": ["Ge(GeH₃)–GeH₃, with H or OH on the centre, in which what changes is the number of OH groups on the centre", "GeH(GeH₃)(OH)–GeH₃ with each etchant"], "structures_ang": {"the separate cluster": ["O 2.057 -0.289 0.924", "Ge 0.764 0.193 -0.300", "Ge -0.419 -1.825 -1.007", "Ge -0.672 1.883 0.724", "H 1.656 -0.690 1.712", "H 1.636 0.779 -1.431", "H -1.472 -1.474 -2.078", "H 0.562 -2.861 -1.594", "H -1.140 -2.458 0.201", "H -1.389 1.284 1.951", "H 0.155 3.101 1.184", "H -1.737 2.357 -0.285"], "the reactants' complex": ["O -0.881 -0.638 1.424", "Ge 0.585 -1.411 0.646", "Ge -0.141 -3.010 -1.054", "Ge 2.079 0.329 -0.203", "F -1.991 1.109 -0.127", "O -0.047 1.511 3.006", "O -0.506 3.062 0.683", "O -1.428 0.569 -2.599", "H -1.334 0.000 0.798", "H 1.225 -2.159 1.838", "H 1.019 -3.966 -1.404", "H -1.333 -3.846 -0.544", "H -0.575 -2.300 -2.354", "H 3.264 -0.330 -0.941", "H 1.340 1.248 -1.195", "H 2.639 1.193 0.945", "H -0.323 0.674 2.566", "H -0.133 2.164 2.277", "H -1.084 2.326 0.328", "H 0.295 3.029 0.139", "H -1.028 -0.314 -2.584", "H -1.641 0.762 -1.643"], "saddle 1": ["O 1.836 -0.355 0.387", "Ge 0.523 -1.490 0.916", "Ge -1.469 -1.475 -0.478", "Ge -1.236 0.754 2.561", "F 1.335 -3.064 0.362", "O 1.902 -0.480 -2.353", "O 0.874 2.220 0.134", "O 0.326 1.768 -2.515", "H 1.938 -0.432 -0.598", "H 0.636 -1.693 2.431", "H -1.353 -2.587 -1.544", "H -2.703 -1.731 0.403", "H -1.579 -0.108 -1.169", "H -0.474 1.119 3.918", "H -2.308 1.937 2.666", "H -2.174 -0.360 3.216", "H 1.301 0.292 -2.509", "H 1.388 -1.256 -2.624", "H 0.060 2.093 0.658", "H 1.327 1.353 0.276", "H 0.453 1.998 -1.559", "H -0.603 1.496 -2.580"], "intermediate 1": ["O 1.194 1.240 -0.259", "Ge 1.871 0.199 1.043", "Ge 2.320 -2.097 0.354", "Ge -0.425 -0.817 -2.307", "F 0.473 0.090 2.217", "O -1.901 -0.892 1.121", "O -0.599 3.186 0.460", "O -2.971 1.696 0.728", "H 0.713 0.680 -0.945", "H 2.861 1.087 1.807", "H 0.972 -2.810 0.179", "H 3.152 -2.768 1.459", "H 3.103 -2.057 -0.965", "H -1.451 -0.493 -3.490", "H 0.245 -2.071 -3.040", "H -1.473 -1.720 -1.486", "H -1.053 -0.621 1.525", "H -1.664 -1.170 0.216", "H 0.072 2.512 0.185", "H -0.643 3.809 -0.281", "H -2.639 0.781 0.860", "H -2.156 2.235 0.619"], "saddle 2": ["O -0.655 0.112 0.120", "Ge -0.421 -1.610 -0.200", "Ge 1.385 -2.618 1.094", "Ge 1.860 1.449 1.334", "F 0.182 -1.675 -1.935", "O -2.640 0.796 1.840", "O -1.530 1.893 -1.673", "O -0.204 0.486 -3.688", "H 0.395 0.673 0.626", "H -1.786 -2.315 -0.329", "H 1.128 -2.368 2.589", "H 2.717 -1.974 0.673", "H 1.425 -4.132 0.817", "H 3.158 1.461 0.444", "H 1.778 2.967 1.740", "H 2.434 0.828 2.660", "H -1.917 0.539 1.209", "H -2.845 1.715 1.613", "H -1.250 1.213 -0.996", "H -2.494 1.813 -1.724", "H -0.704 1.058 -3.061", "H -0.019 -0.310 -3.154"], "the products' complex": ["O 0.287 -1.263 0.750", "Ge 0.092 -1.210 -1.085", "Ge 1.857 -0.094 -2.341", "Ge 1.465 2.061 1.520", "F 1.293 -2.833 -1.072", "O -1.144 0.273 -0.943", "O -3.490 -0.114 0.241", "O -1.968 -1.223 2.338", "H 0.900 -1.988 0.950", "H -1.016 -2.108 -1.668", "H 3.141 -0.026 -1.486", "H 2.189 -0.889 -3.624", "H 1.480 1.345 -2.756", "H 2.531 0.988 1.797", "H 1.173 2.119 0.012", "H 1.989 3.433 1.987", "H -0.706 1.069 -0.607", "H 0.174 1.722 2.284", "H -2.621 0.075 -0.223", "H -3.880 0.757 0.411", "H -1.136 -1.261 1.807", "H -2.611 -0.833 1.707"], "held point 1": ["O 2.013 1.369 -0.327", "Ge 1.108 -0.213 0.033", "Ge 2.786 -1.958 0.356", "Ge -0.388 -0.643 -1.849", "F -1.341 -2.363 0.880", "O -2.364 -0.336 1.845", "O 0.119 3.369 0.139", "O -2.280 1.934 0.371", "H 2.407 1.361 -1.213", "H 0.414 0.184 1.346", "H 3.589 -2.157 -0.946", "H 2.107 -3.293 0.722", "H 3.769 -1.576 1.483", "H 0.096 0.202 -3.051", "H -0.314 -2.128 -2.254", "H -1.855 -0.275 -1.563", "H -1.943 -1.191 1.435", "H -3.281 -0.570 2.049", "H 0.822 2.712 -0.060", "H -0.698 2.831 0.244", "H -2.469 1.655 -0.537", "H -2.296 1.087 0.895"], "intermediate 2": ["O 1.975 1.231 -0.530", "Ge 0.948 -0.282 0.074", "Ge 2.643 -2.006 0.330", "Ge -0.607 -0.556 -1.778", "F -0.405 -1.953 0.958", "O -2.371 -0.545 1.755", "O 0.054 3.210 -0.375", "O -2.288 1.948 0.600", "H 2.312 1.086 -1.427", "H 0.488 0.435 1.353", "H 4.028 -1.532 -0.172", "H 2.258 -3.265 -0.477", "H 2.800 -2.426 1.809", "H -0.364 0.503 -2.881", "H -0.402 -1.947 -2.421", "H -2.083 -0.458 -1.346", "H -1.594 -1.121 1.465", "H -2.292 -0.475 2.718", "H 0.769 2.535 -0.471", "H -0.717 2.712 -0.027", "H -2.870 1.859 -0.169", "H -2.282 1.046 1.012"], "held point 2": ["O -0.391 1.527 -0.619", "Ge -0.159 0.857 -2.274", "Ge -1.304 -1.260 -2.683", "Ge 1.578 -1.836 0.113", "F -1.051 2.104 -3.252", "O 1.624 1.714 1.235", "O -1.627 -0.067 1.207", "O -0.360 1.465 3.139", "H -0.941 0.940 -0.034", "H 1.298 1.138 -2.667", "H -0.324 -2.230 -3.358", "H -2.491 -0.967 -3.621", "H -1.810 -1.827 -1.351", "H 2.351 -0.954 1.227", "H 2.251 -3.207 0.619", "H 0.283 -2.033 1.058", "H 2.001 0.813 1.228", "H 0.972 1.697 0.491", "H -1.039 -0.843 1.126", "H -1.258 0.427 1.978", "H -0.026 0.955 3.892", "H 0.422 1.587 2.544"]}, "run_times": ["search by a learned potential (OrbMol-v2) plus a model of solvation, 3 runs (10 to 22 atoms): 18 to 851 s each on 16 vCPUs (AMD EPYC, Intel Xeon).", "convergence of saddles, with the descents to their ends, by B3LYP-D4 in C-PCM water, in PySCF, 9 runs (22 atoms): 391 to 1,912 s each on 8 vCPUs (AMD EPYC, Intel Xeon).", "relaxation of the lowest candidates by B3LYP-D4 in C-PCM water, in PySCF, 4 runs (22 atoms): 311 to 753 s each on 8 vCPUs (AMD EPYC, Intel Xeon).", "vibrations by B3LYP-D4 in C-PCM water, in PySCF, 9 runs (12 to 22 atoms): 214 to 792 s each on 16 vCPUs (AMD EPYC).", "relaxation of the lowest candidates by B3LYP-D4 in C-PCM water, in PySCF, 5 runs (2 to 12 atoms): 12 to 149 s each on 4 vCPUs (AMD EPYC, Intel Xeon).", "vibrations by B3LYP-D4 in C-PCM water, in PySCF, 4 runs (2 to 10 atoms): 7 to 172 s each on 4 vCPUs (AMD EPYC, Intel Xeon).", "search by a learned potential (OrbMol-v2) plus a model of solvation, 3 runs (2 to 9 atoms): 11 to 45 s each on 4 vCPUs (AMD EPYC).", "def2-TZVPD single points in PySCF, in four functionals in SMD water, and in ωB97M-V also in C-PCM and a vacuum, 13 runs (2 to 22 atoms): 11 to 671 s each on 4 vCPUs (AMD EPYC, Intel Xeon)."]}